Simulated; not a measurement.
{"formula": "TeO3", "space_group": "C2/m", "property": "large polarons", "method": {"name": "r²SCAN+rVV10, by Fröhlich's model and Feynman's solution of it, from the band masses, the Born charges and the vibrations at Γ, with the response to a field in r²SCAN", "program": "dft", "known_error": "In our tests on six simple semiconductors and halides, the electrons' coupling lay within 20% of the value that follows from measurements in five (listed by Devreese, arXiv:cond-mat/0004497) and was half of it in CuCl (whose measured phonon we took from memory), and holes, edges of d or f bands and compounds of Pb, Bi or Po weren't tested."}, "notes": ["Spin–orbit coupling is left out. Where an edge is made of the levels of Te, other than s levels, it can change that carrier's mass severalfold, and the other values change with the mass.", "Masses are in electron masses, at the polar phonons' energy from each band edge, and α is the Fröhlich coupling. The model leaves out short-range forces, which can trap a carrier whatever its α.", "Here k is in the reciprocal vectors of the cell that is given.", "The remaining notes are on the crystal's structure and ground state.", "The gap in r²SCAN+rVV10 is typically 20 to 30% too narrow, by our tests."], "caution": "The crystal's structure or ground state is in some doubt; see the notes after the results.", "values": {"electron_frohlich_coupling": 1.24, "electron_polaron_binding_meV": 95, "electron_polaron_mass_m_e": 0.59, "hole_frohlich_coupling": 3.56, "hole_polaron_binding_meV": 283, "hole_polaron_mass_m_e": 10, "mean_longitudinal_polar_phonon_meV": 75}, "structure": {"cell": {"a": 5.166, "b": 8.939, "c": 4.975, "beta": 109.62}, "sites": [["Te", "4g", 0, 0.1664, 0], ["O", "4i", 0.1961, 0, 0.2314], ["O", "8j", 0.2375, 0.1885, 0.7707]], "relaxed_in": "r²SCAN+rVV10", "starting_structure": "a calculated one from the Alexandria database"}, "ground_state": {"method": "r²SCAN+rVV10", "program": "dft", "energy_above_hull_meV_per_atom": 72, "magnetic_order": "none"}, "notes_on_the_results": {"notes": ["ε∞ is 3.45 and ε₀ is 6.80, and 1/ε∞ − 1/ε₀, as a mean over directions, is 0.136. The longitudinal polar modes that screen most lie between 45 and 90 meV.", "Electrons, at Γ: the conductivity mass is 0.47, and α uses ⟨√m⟩² = 0.46. Summed over the polar modes, α is 1.24, and with a mean phonon of 75 meV the length √(ħ/2mω) is 10.5 Å. The polaron is bound by 94.8 meV, and its mass is 0.59.", "Holes, at a point near k = (0.31, 1, −0.34): the conductivity mass is 3.9, and α uses ⟨√m⟩² = 3.7. Summed over the polar modes, α is 3.56, and with a mean phonon of 76 meV the length √(ħ/2mω) is 3.7 Å. The polaron is bound by 283 meV, and its mass is 10. With the band's anisotropy, the coupling adds to the polaron's mass, to first order, as α = 4.27 would in a round band. By direction and band, the masses run from about 1.5 to 11 or more, so one mass stands for them only roughly. So heavy a carrier, with so short a length, may really be a small polaron, which this model doesn't describe. Many carriers would lie further from the edge than the band was followed, so the conductivity mass and the polaron's mass are rough. The band is no ellipsoid, and by a rough estimate its warping could change the polaron's mass by a tenth to a fifth. Another valley at a point near k = (0.55, 0.35, −0.09), 0.08 eV further from the gap, is left out.", "Each band within 0.12 eV of an edge is calculated out to 0.4 Å⁻¹ from it, and interpolated smoothly between the calculated directions. The conductivity mass is from the carriers' mean squared speed in those bands, by Boltzmann's weights. Their kT is set to two fifths of the phonons' energy, so that a parabolic band's current would be carried at that energy.", "For the coupling and the range of masses, a band is taken as a parabola in each direction, which understates α and the polaron's mass where it flattens further out. Where it doesn't reach the phonons' energy, the parabola is fitted where it comes nearest to that, and is rough. In the coupling, a split-off band counts by its Boltzmann factor at 300 K, or is left out if it's over 0.04 eV away and flat in some direction. A polaron's mass is the conductivity mass times the factor that Feynman's whole solution gives for the ellipsoid that best fits its band.", "The remaining notes are on the crystal's structure and ground state.", "The crystal lies 72 meV per atom above another structure of this formula, a measured one (COD 7035629) in space group R-3c, whose strongest bonds, judged by their lengths, form a three-dimensional network."]}, "run_times": {"this_property": ["r²SCAN+rVV10 finite-difference Γ-point phonons with their ground state (8 atoms, 100 k-points): 28 s on 16 vCPUs (AMD EPYC).", "r²SCAN DFPT permittivity and Born charges with their ground state (8 atoms, 100 k-points, further k-points of its own for the field's response): 12 s on 16 vCPUs (AMD EPYC).", "r²SCAN+rVV10 single point with band energies, 5 runs (8 atoms, 100 k-points): from 7 s (bands at 1 k-point) to 10 s (bands at 98 k-points) on 4 vCPUs (AMD EPYC), summing to 41 s.", "r²SCAN+rVV10 single point with band energies (8 atoms, 100 k-points, bands at 190 k-points): 7 s on 16 vCPUs (AMD EPYC).", "Together these used 15 vCPU-minutes."]}}